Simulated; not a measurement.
{"molecule": "GaCl(OH)", "what": "The cross section and rate for the ionisation of chloro(hydroxo)gallium by electrons, with its polarisability, in the gas", "formula": "HClGaO", "ligands": {"OH": "hydroxo"}, "about": "Each species is calculated as one molecule in vacuum, in its lowest form found. Molecules are chosen to fill series, and some have never been made.", "series": ["The ions of MCl(OH), in the gas", "The ions of Ga(OH)X, in the gas", "The ions of GaClX, in the gas", "The ions of GaClₙ(OH), in the gas", "The ions of GaCl₂₋ₙ(OH)ₙ, in the gas", "The ions of GaCl(OH)ₙ, in the gas"], "method": {"structure": "The lowest form found of the neutral, a doublet, from starts that the learned potential OrbMol-v2 proposed. It was relaxed in ωB97X-D3(BJ), in PySCF.", "cross_section": "The binary-encounter-Bethe (BEB) model of Kim and Rudd (Phys. Rev. A 50, 3954), a formula with no fitted constant, on the binding and kinetic energies of Hartree–Fock orbitals from PySCF 2.15.1. Those are in def2-TZVP. The level with the largest share (98%) of the orbital that ωB97X-D3(BJ)'s ion lacks is moved to ωB97M-V's vertical ionisation energy, as is any that lies above that, and the others keep Hartree–Fock's energies, which are often too deep. The rates depend strongly on those levels, so they're rougher than the peak. It's the total over all the ions that a collision gives, but leaves out excitation followed by autoionisation. Orbitals of like energies are listed together. Atoms beyond Ne have that basis uncontracted, and SBKJC core potentials, after Huo and Kim (Chem. Phys. Lett. 319, 576). Ionisation from those cores is left out.", "on_G₀W₀'s_levels": "The same sum, on ωB97X-D3(BJ)'s orbitals in that basis, with their binding energies from PySCF's G₀W₀ (density-fitted, by analytic continuation), and with no level moved. Each estimates a band of the photoelectron spectrum, without spin–orbit coupling, though beyond about 20 eV a real band often breaks up into satellites. Levels that DFT puts deeper than 40 eV only keep DFT's energies, and are marked so. A level's make-up is Löwdin's, in the free atoms' orbitals. Each spin has levels of its own, which only roughly stand for the ion's multiplets.", "dipole_and_polarisability": "ωB97M-V without its VV10 term, in PySCF, with all electrons in x2c-TZVPPall and diffuse functions. The polarisability is the electronic part alone, from the dipole in small static fields."}, "checks_against_measurements": ["On 13 measured peak cross sections of main-group molecules (etchants, CO2 and halides of Si, Ga, Ge and Sn), BEB on Hartree–Fock's levels is off by a mean of 1.54 Å² (20.6%), and it misses the limits that were set beforehand (20% in values, 50% in their differences, and 85% of those with the right sign). Its mean signed error is -9.8%, and its largest is 3.71 Å². Its differences between related molecules are 38% off, and 10 of the 11 that are clearly not zero have the right sign. On those 13, BEB on G₀W₀'s levels is off by 22.7%, and misses the limits too. On 7 more (alcohols, oxides of nitrogen and C2H2), which are too few to judge, the two are off by 12.5% and 20.6%, or 16.1% and 19.5% with a rough value for SiMe4.", "The rates, and the cross sections away from the peak, aren't checked.", "On 240 measured photoelectron bands up to 20 eV, of 50 small closed-shell molecules with no metal (matched in order), G₀W₀ is off by a mean of 0.24 eV (1.6%) and at most 1.0 eV, which passes the limit of 3% that was set beforehand. On 58 measured first bands of closed shells, many with heavy atoms, G₀W₀ is off by a mean of 0.15 eV (1.3%) and at most 0.5 eV, which passes the limit of 3% that was set beforehand. Radicals' aren't checked.", "On 16 measured polarisabilities (of hydrides, halides, three metallocenes and OsO4), ωB97M-V is off by a mean of 0.31 Å³ (3.6%), which passes the limit of 6% that was set beforehand, as do its trends. It had no case like this one, so this counts as unchecked."], "vertical_ionisation_energy_eV": {"ωB97M-V": 9.09, "PBE0-D3(BJ)": 9.09, "r²SCAN-D4": 9.14, "B2GP-PLYP-D3(BJ)": 9.01, "CCSD(T)": 9.02}, "Hartree–Fock_orbitals_[binding_eV,kinetic_eV,electrons]": [[9.6, 29.4, 1, "moved to the ionisation energy"], [12.5, 24.8, 4], [13.3, 43.3, 1], [13.7, 56.8, 2], [14.6, 41.6, 2], [15.9, 46.3, 1], [18.4, 50.4, 2], [28.9, 30.3, 2], [32.7, 318.4, 2], [33.1, 348.1, 8], [36.0, 104.4, 2], [124.3, 166.7, 6], [180.3, 88.6, 2], [559.4, 794.5, 2]], "BEB_cross_section_Å²": {"10 eV": 0.0798, "12 eV": 0.259, "15 eV": 1.06, "20 eV": 2.81, "30 eV": 5.13, "50 eV": 7.12, "70 eV": 7.63, "100 eV": 7.54, "200 eV": 6.22, "500 eV": 3.88, "1000 eV": 2.45}, "its_peak": {"eV": 78, "Å²": 7.66}, "BEB_rate_coefficient_for_Maxwellian_electrons_m³_per_s": {"kT = 2 eV": {"value": 1.8e-16, "with_the_methods'_highest_and_lowest_ionisation_energies": [1.8e-16, 1.9e-16]}, "kT = 3 eV": {"value": 1.5e-15, "with_the_methods'_highest_and_lowest_ionisation_energies": [1.5e-15, 1.5e-15]}, "kT = 5 eV": {"value": 9.9e-15, "with_the_methods'_highest_and_lowest_ionisation_energies": [9.9e-15, 1e-14]}, "kT = 10 eV": {"value": 5.2e-14, "with_the_methods'_highest_and_lowest_ionisation_energies": [5.2e-14, 5.2e-14]}}, "on_G₀W₀'s_levels": {"G₀W₀_levels_[binding_eV,kinetic_eV,electrons,make-up]": [[9.1, 35.0, 1, "40% Ga 4s, 21% Ga 4p"], [11.8, 35.7, 2, "72% Cl 3p, 26% O 2p"], [11.9, 25.0, 2, "94% Cl 3p"], [12.4, 49.0, 3, "64% O 2p, 24% Cl 3p"], [13.2, 49.8, 1, "56% O 2p, 34% Cl 3p"], [13.8, 41.5, 1, "41% Cl 3p, 29% O 2p"], [14.5, 42.8, 1, "33% O 2p, 31% Cl 3p"], [17.1, 51.4, 2, "60% O 2p"], [24.6, 111.2, 1, "63% Cl 3s, 26% Ga 3d"], [24.9, 125.2, 1, "59% Cl 3s, 30% Ga 3d"], [27.2, 250.9, 2, "72% Ga 3d, 24% Cl 3s"], [27.3, 349.4, 8, "98% Ga 3d"], [30.9, 84.0, 2, "70% O 2s"], [106.1, 165.6, 6, "100% Ga 3p", "DFT's"], [157.0, 87.9, 2, "100% Ga 3s", "DFT's"], [523.1, 793.9, 2, "100% O 1s", "DFT's"]], "BEB_cross_section_Å²": {"10 eV": 0.0722, "12 eV": 0.267, "15 eV": 1.37, "20 eV": 3.27, "30 eV": 5.75, "50 eV": 7.87, "70 eV": 8.4, "100 eV": 8.29, "200 eV": 6.88, "500 eV": 4.33, "1000 eV": 2.74}, "its_peak": {"eV": 78, "Å²": 8.43}, "BEB_rate_coefficient_for_Maxwellian_electrons_m³_per_s": {"kT = 2 eV": 2.2e-16, "kT = 3 eV": 1.8e-15, "kT = 5 eV": 1.2e-14, "kT = 10 eV": 5.9e-14}, "agreement": "Its first level, at 9.08 eV, is within 1% of ωB97M-V's vertical ionisation energy. Its peak is 10% above that on Hartree–Fock's levels, and its rate at kT = 3 eV is 19% above theirs."}, "in_ωB97M-V": {"dipole_moment_D": 3.06, "mean_polarisability_Å³": 7.71}, "atoms_in_ωB97X-D3(BJ)_Å": "Ga 0.000 0.000 0.000; Cl -1.186 -1.263 -1.281; O -0.272 -0.219 1.761; H 0.256 0.352 2.326", "run_times": ["ωB97X-D3(BJ) relaxations of a neutral species, with its vibrations, and its single points in four functionals and with spin–orbit coupling, and its ions at that structure, its Hartree–Fock orbitals and its dipole in small fields, in PySCF (4 atoms): 149 s on 4 vCPUs (AMD EPYC).", "ωB97X-D3(BJ) single points of a neutral and its cation, with the neutral's Hartree–Fock orbitals and G0W0 levels, in PySCF (4 atoms): 45 s on 4 vCPUs (AMD EPYC)."]}